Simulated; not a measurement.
{"formula": "Si2CN4", "space_group": "Aea2", "property": "a dopant's or impurity's charge states, levels and formation energy", "of": {"defect": "Cl on N's site", "site": ["N", "8b", 0.0282, 0.0856, 0.0553]}, "series": ["Guests on N's site in Si2CN4 (Aea2)", "Cl on N's site in different crystals"], "results": {"r²SCAN": {"method": {"name": "r²SCAN supercell at one k-point, searched from several starting structures in PBEsol, corrected for its size, and set against HSE06's band edges, with the energies of the states that are stable or nearly so from a larger supercell of 168 atoms", "program": "VASP 6.6.1 for the supercells and the alignment of the band edges, and our DFT code for the host's permittivities, gap in HSE06 and competing phases, with our own scripts for the search, the relaxations and the size correction", "known_error": "As it's run here, against 16 measured levels of s and p elements on a site (12 in Si or Ge), this method was 0.09 eV off on average, or 7% of the gap (34% at worst), where guessing mid-gap is 31% off. That passed our mark. It gave no value for 2 more. The tests of the method as it's run here weren't blind: the calculation, and our rules for which values count, were refined after results on those cases had been seen, though nothing was fitted to them. Formation energies were checked only for 8 interstitial 3d metals in Si, and were 0.43 eV (16%) from measured ones on average, and mostly too low.", "formation_energies": "They are VASP's, all lowered by 0.09 eV, which is our DFT code's difference from it on single points at a charge of 0, each with its own elements. That is because VASP's PAW files here are lighter."}, "values": {"host_band_gap_in_HSE06_eV": 5.77, "stable_charges": [2, 0], "further_charges_may_be_stable": true, "transition_levels": [{"charges": "+2/0", "above_valence_band_eV": 0.46, "below_conduction_band_eV": 5.31}], "formation_energy_with_fermi_level_at_valence_band_top_eV": {"+2": 1.45, "+1": 2.22, "0": 2.37}, "formation_energy_with_fermi_level_in_mid_gap_eV": 2.37, "growth_for_these_energies": {"chemical_potentials_from_elements_at_0_K_eV": {"Cl": -1.2, "N": 0.0}, "in_equilibrium_with": ["the phases into which the crystal would decompose, in its place", "Cl₂ gas at 1000 K and 1 bar"]}, "capture_of_a_carrier": {"charge_before": 2, "captures": "electron", "zero_phonon_line_eV": 5.0, "relaxation_energy_eV": 2.94, "mean_phonon_energy_meV": 61, "huang_rhys_factor": null, "classical_barrier_to_nonradiative_capture_eV": 0.36, "emission_peak_if_radiative_eV": 2.06, "emission_width_at_300_K_eV": 1.1}}, "bader_charges": {"method": "Bader's partition of r²SCAN's density in our DFT code, on VASP's structures and spins, in units of e. They are usually much smaller than formal charges.", "by_the_cell's_charge": {"+2": {"guest": 0.18, "atom_that_it_replaces": -1.81, "nearest_neighbours": [{"element": "C", "count": 1, "mean_charge": 1.24, "in_the_perfect_crystal": 1.94}]}, "0": {"guest": -0.79, "atom_that_it_replaces": -1.81, "nearest_neighbours": [{"element": "Si", "count": 1, "in_the_perfect_crystal": 3.25}]}}}, "second_code": {"method": "Our DFT code repeated the stable states in r²SCAN as single points on VASP's structures and spins, with its own PAW files and its own energies of the elements. It then searched each for a lower electronic state, with the spin free and the atoms held. The structures, the band edges, any change in a larger supercell and any hydrogen-like estimate are taken from the first calculation, so those aren't checked.", "levels_above_valence_band": {"(+2/0)": {"VASP_eV": 0.46, "dft_eV": 0.46, "difference_as_percent_of_the_gap": 0.1}}, "formation_energy_from_the_elements_in_mid_gap": {"VASP_eV": 1.26, "dft_eV": 1.17, "difference_as_percent": -7.3}, "search_by_charge": {"+2": "It found no state more than 0.05 eV lower.", "0": "It found no state more than 0.05 eV lower."}}}, "HSE06": {"method": {"name": "HSE06 supercell at one k-point, with the atoms relaxed from where r²SCAN left them after a search in PBEsol, and corrected for its size, with r²SCAN's changes of energy in a larger supercell of 168 atoms", "program": "Our DFT code, after the semilocal runs in VASP 6.6.1, with our own scripts for the search, the relaxations and the size correction", "known_error": "As it's run here, against 18 measured levels of s and p elements on a site (13 in Si or Ge), this method was 0.08 eV off on average, or 9% of the gap (36% at worst), and mostly too high, where guessing mid-gap is 32% off. That passed our mark. The tests of the method as it's run here weren't blind: the calculation, and our rules for which values count, were refined after results on those cases had been seen, though nothing was fitted to them."}, "values": {"host_band_gap_eV": 5.78, "stable_charges": [2, 0], "further_charges_may_be_stable": true, "transition_levels": [{"charges": "+2/0", "above_valence_band_eV": 0.44, "below_conduction_band_eV": 5.34}]}}, "DD-RSH-CAM": {"method": {"name": "DD-RSH-CAM supercell at one k-point, with the atoms relaxed from where r²SCAN left them after a search in PBEsol, and corrected for its size, with r²SCAN's changes of energy in a larger supercell of 168 atoms", "program": "Our DFT code, after the semilocal runs in VASP 6.6.1, with our own scripts for the search, the relaxations and the size correction", "known_error": "As it's run here, against 16 measured levels of s and p elements on a site (13 in Si or Ge), this method was 0.10 eV off on average, or 10% of the gap (42% at worst), and mostly too high, where guessing mid-gap is 31% off. That passed our mark. It gave no value for 2 more. The tests of the method as it's run here weren't blind: the calculation, and our rules for which values count, were refined after results on those cases had been seen, though nothing was fitted to them."}, "values": {"host_band_gap_eV": 7.46, "stable_charges": [2, 0], "further_charges_may_be_stable": true, "transition_levels": [{"charges": "+2/0", "above_valence_band_eV": 1.29, "below_conduction_band_eV": 6.17}]}}}, "formation_energy_from_the_elements_in_mid_gap": {"about": "The guest comes from its element at 0 K, and any atom that it replaces returns to its own, so no compound limits their chemical potentials. The Fermi level is in the middle of HSE06's gap, and each method has its own lowest charge there. The elements have r²SCAN's structures and magnetic orders in each method, but for weak moments and moves worth under 0.05 eV, and any change that r²SCAN found in a larger supercell is added in each. Unless it's noted otherwise, the r²SCAN and rev-vdW-DF2 values are VASP's, shifted by our DFT code's difference from it on single points in r²SCAN. The HSE06 value comes from the same code and supercells as its levels, with no dispersion forces. The rev-vdW-DF2 value comes from single points in VASP on r²SCAN's structures and spins, at each charge within 0.5 eV of the lowest in r²SCAN. HSE06's and rev-vdW-DF2's formation energies haven't been checked against measurements.", "r²SCAN": {"program": "VASP, shifted towards our DFT code", "charge": 0, "energy_eV": 1.17}, "HSE06": {"program": "our DFT code", "charge": 0, "energy_eV": 1.29, "by_charge_with_fermi_level_at_valence_band_top_eV": {"+2": 0.4, "0": 1.29}}, "rev-vdW-DF2": {"program": "VASP, shifted towards our DFT code", "charge": 0, "energy_eV": 1.04}, "agreement": {"on_the_sign": "they agree", "spread_eV": 0.25, "spread_as_percent_of_the_mean_size": 21}}, "explaining_quantities": {"about": "These are for the first supercell, and the charges that came out stable, except those whose energy is only an estimate. Each functional relaxes from the last one's structure, and stops once it's predicted to gain under 8 meV more (16 in r²SCAN, after its first step), so distances may be a few hundredths of an Å off its own minimum, or still the last one's. One k-point can split bonds that should be equal, by as much as 6% for a soft centre in a narrow gap, and so a splitting of that size doesn't show a real distortion. A guest's move off its site may be false too. Orbitals are Kohn–Sham ones at the supercell's one k-point, which misses the band edges, and count from that functional's own valence-band top with no correction for the cell's charge, so they aren't transition levels. The nearest atoms needn't all be bonded.", "host_band_edges_on_r²SCAN's_structure_with_the_mean_potentials_aligned": {"r²SCAN": {"valence_band_top_eV": 0.0, "conduction_band_bottom_eV": 4.94}, "HSE06": {"valence_band_top_eV": -0.61, "conduction_band_bottom_eV": 5.17}}, "host_static_permittivity_in_r²SCAN_principal_values": [5.0, 5.1, 8.9], "r²SCAN": {"moments_and_shares": "within VASP's atomic spheres", "nearest_atoms_of_the_replaced_atom_Å": {"C": [1.21]}, "by_charge": {"+2": {"nearest_atoms_Å": {"C": [1.57]}, "guest_off_its_site_Å": 1.67, "largest_move_of_a_host_atom_Å": 0.86, "the_cell's_moment_μB": 0, "highest_filled_orbital": {"eV": -0.11, "percent_on_the_guest": 0}, "lowest_empty_orbital": {"eV": 3.1, "percent_on_the_guest": 10}}, "0": {"nearest_atoms_Å": {"Si": [2.04]}, "guest_off_its_site_Å": 0.69, "largest_move_of_a_host_atom_Å": 1.54, "the_cell's_moment_μB": 0, "highest_filled_orbital": {"eV": 0.0, "percent_on_the_guest": 1}, "lowest_empty_orbital": {"eV": 5.02, "percent_on_the_guest": 0}}}}, "HSE06": {"moments_and_shares": "Hirshfeld's and Voronoi's, in our DFT code", "nearest_atoms_of_the_replaced_atom_Å": {"C": [1.2]}, "by_charge": {"+2": {"nearest_atoms_Å": {"C": [1.57]}, "guest_off_its_site_Å": 1.65, "largest_move_of_a_host_atom_Å": 0.84, "the_cell's_moment_μB": 0, "highest_filled_orbital": {"eV": -0.12, "percent_on_the_guest": 0}, "lowest_empty_orbital": {"eV": 4.17, "percent_on_the_guest": 16}}, "0": {"nearest_atoms_Å": {"Si": [2.04]}, "guest_off_its_site_Å": 0.67, "largest_move_of_a_host_atom_Å": 1.52, "the_cell's_moment_μB": 0, "highest_filled_orbital": {"eV": -0.01, "percent_on_the_guest": 1}, "lowest_empty_orbital": {"eV": 5.91, "percent_on_the_guest": 0}}}}, "DD-RSH-CAM": {"moments_and_shares": "Hirshfeld's and Voronoi's, in our DFT code", "nearest_atoms_of_the_replaced_atom_Å": {"C": [1.19]}, "by_charge": {"+2": {"nearest_atoms_Å": {"C": [1.56]}, "guest_off_its_site_Å": 1.59, "largest_move_of_a_host_atom_Å": 0.83, "the_cell's_moment_μB": 0, "highest_filled_orbital": {"eV": -0.12, "percent_on_the_guest": 0}, "lowest_empty_orbital": {"eV": 5.9, "percent_on_the_guest": 16}}, "0": {"nearest_atoms_Å": {"Si": [2.02]}, "guest_off_its_site_Å": 0.62, "largest_move_of_a_host_atom_Å": 1.5, "the_cell's_moment_μB": 0, "highest_filled_orbital": {"eV": -0.02, "percent_on_the_guest": 1}, "lowest_empty_orbital": {"eV": 7.59, "percent_on_the_guest": 0}}}}}, "structure": {"host": {"relaxed_in": "r²SCAN", "relaxed_by": "our DFT code", "cell": {"a": 5.467, "b": 13.926, "c": 4.85}, "sites": [["Si", "8b", 0.097, 0.2023, 0], ["C", "4a", 0, 0, 0.0491], ["N", "8b", 0.0282, 0.0856, 0.0553], ["N", "8b", 0.1257, 0.228, 0.6543]], "starting_structure": "a calculated one from the Materials Project"}, "defect_in_r²SCAN": {"supercell_vectors_Å": [[10.935, 0.0, 0.0], [5.467, -6.963, -7.274], [5.467, 6.963, -7.274]], "the_16_nearest_atoms_from_the_guest_by_charge_Å": {"+2": [["C", -0.1, -1.26, -0.92], ["N", -0.11, -2.19, -1.62], ["N", 0.81, 2.3, 1.27], ["C", -2.75, -0.89, 0.78], ["N", 2.88, 0.44, 0.8], ["N", -2.97, 0.29, 0.88], ["C", 2.92, -0.77, 0.76], ["Si", 2.38, 2.04, 0.57], ["N", 0.28, 0.34, 3.18], ["N", -0.59, 2.99, -1.12], ["N", -2.47, -2.06, 0.7], ["Si", 0.77, 2.56, -1.93], ["C", 0.09, -0.86, 3.2], ["Si", -0.43, 3.31, 0.59], ["N", 2.2, 2.38, -1.13], ["N", 2.93, -1.97, 0.76]], "0": [["Si", 0.99, 1.75, -0.33], ["C", 1.84, -2.05, -0.06], ["N", -0.13, 2.85, 0.41], ["N", 0.89, -2.75, -0.13], ["N", 1.23, 1.98, -2.01], ["N", 2.54, 1.89, 0.4], ["N", -2.46, -0.03, 2.36], ["N", -2.34, -0.02, -2.5], ["C", -2.23, -1.21, 2.33], ["Si", -1.69, 3.02, -0.34], ["N", -2.87, 1.99, 0.41], ["C", -2.14, -1.21, -2.52], ["N", -1.5, 2.59, -2.01], ["N", 1.2, 1.93, 2.83], ["Si", -0.01, 2.97, 2.12], ["Si", 2.71, 1.55, 2.09]]}}}, "notes": {"on all the methods": ["Charges from +2 to 0 were calculated, in a supercell of 84 atoms whose images lie 10.9 Å apart. There, at one mean-value k-point, away from Γ, VASP relaxed 87 defect structures with PBEsol, and then, with r²SCAN, the best at each charge that the defect held. A relaxation stops, often at its first step in the second functional, once it is predicted to gain under 4 meV more in the first or 8 meV in the second (16 after its first step), and that gain is counted. One that runs out of steps may have up to 50 meV left. The size correction (after Kumagai and Oba) uses a static permittivity of 5.0 to 8.9 by axis. Of the structures in PBEsol, 36 began from random distortions on the reported site, at charges of +2, +1 and 0, and nine of these came to no usable end. Where PBEsol left other forms near the best there, the lowest few were relaxed in r²SCAN too. Last, four in PBEsol began from the best structure of a nearby charge. That stage, with its finds carried to nearby charges, lowered the first supercell's own state by 0.14 eV at +2. Each of two sites of N had its own search through the charges. The numbers here are for the site N1, on which the defect costs least in r²SCAN, to within 0.05 eV, at a charge of 0.", "No run was made at a negative charge, since the search stops where PBEsol shows no level of the defect's own for more electrons, so such a state isn't ruled out.", "The levels on the other site are only for information, and are from r²SCAN's energies in the first supercell, counted from HSE06's valence-band top. On N2 it costs 2.11 eV more in mid-gap, and has (+2/0) at 1.91 eV; (0/−2) at 4.37 eV.", "Only the nearest neighbours are listed, so longer bonds may be left out.", "An element's sites are numbered in the order in which the structure lists them.", "Every value leaves out spin–orbit coupling, which in r²SCAN hardly changes the host's gap.", "The host was relaxed with its symmetry kept. On a coarser k-mesh that both codes took, VASP's gap with the supercell's PAW files differs from our DFT code's in HSE06 by +0.001 eV (+0.0%), and in DD-RSH-CAM by +0.026 eV (+0.4%).", "DD-RSH-CAM's share of exact exchange comes from the electronic permittivity in r²SCAN, and wasn't made self-consistent. Fitted to the screening in the random-phase approximation on r²SCAN's bands, its inverse range is 1.31 Å⁻¹.", "The search can still miss a lower structure. In 91 settled defects of a random sample, twelve further random starting structures at each charge that they held lowered the least energy at some Fermi level by over 0.1 eV in 11, in r²SCAN's first supercell. The median of those falls was 0.4 eV (17% of the gap), and the largest 1.9 eV. Counting unstable charges too, 27 of 424 states fell by over 0.1 eV. This record's values include no such further random structures.", "At a charge of +2, the stage with random starts replaced the search's earlier state, for a gain of under 0.5 eV. That earlier state didn't go on to any larger supercell or hybrid, where it could be the lower. ", "To scale any error here, 0.1 eV is 1.7% of this crystal's gap in HSE06. The tests and other runs of ours that the methods' notes cite mostly used earlier builds of the programs."], "on r²SCAN": ["Aligned by the mean electrostatic potential, HSE06's valence-band top lies 0.61 eV below r²SCAN's, and its conduction-band bottom 0.23 eV above r²SCAN's, whose gap is 4.94 eV with the supercell's settings. Unless it is said below, a deep level stays put while those edges move, so its depth changes by that edge's shift.", "With r²SCAN, VASP also relaxed the states that are stable or nearly so in a larger supercell, of 168 atoms whose images lie 13.9 Å apart, and corrected them likewise. That changed their energies by +0.07 eV at +2, +0.01 eV at +1 and 0.00 eV at 0. The results include those changes, while the structures and the relaxation that follows a capture are the first cell's. Any other charge takes the change of the nearest one that was repeated. Counting from the valence-band top, the first cell alone gave (+2/0) at 0.49 eV.", "The level (+2/0) takes more than one electron at once (negative U), and there the charge +1 lies 0.31 eV higher.", "At a charge of +2, it has 1 C at 1.57 Å, where N had 1 C at 1.20 Å and 1 Si at 1.69 Å (of which 1 Si is now 3.29 Å away), and lies 1.7 Å off the site, and one C atom has moved 0.9 Å away from the defect's site. At a charge of 0, it has 1 Si at 2.04 Å, where N had 1 C at 1.20 Å and 1 Si at 1.69 Å (of which 1 C is now 2.75 Å away), and lies 0.7 Å off the site, and one C atom has moved 1.5 Å away from the defect's site.", "By these energies the crystal can't form from N₂ at 1000 K and 1 bar (−1.03 eV for N), so, of the growths that its competing phases allow, the one that needs the least of that gas is taken, whether or not it is the best. These energies put the crystal 82 meV per atom above its competing phases of other formulas, so it is taken as level with them, which narrows the chemical potentials' range or fixes them.", "At a charge of +2 the defect can capture an electron from the conduction-band bottom, which frees 5.00 eV. The atoms then move, by 10.3 amu^½ Å in mass-weighted distance, and give 2.94 eV to phonons, so the emission peaks at 2.06 eV. Of that relaxation, 0.25 eV is the correction for the cell's size, mostly for the ions' polarisation beyond it. The motion and its forces are only those within the cell. By the forces that set off that motion, the phonons' mean energy is 61 meV. That makes the band 1.00 eV wide at half its height in the cold, and 1.10 eV at 300 K. The two states' parabolas cross 0.36 eV up, which is the classical barrier to capture without light. Any error in HSE06's gap passes into these energies. This capture is at the level (+2/+1), 0.77 eV above the valence-band top and 5.00 eV below the conduction-band bottom. That isn't among the levels above, since the state at a charge of +1 misses being stable by 0.31 eV where it comes nearest. In that state, with one unpaired electron and 72% of the atoms' spin on one Cl and one C, it has 1 C at 2.02 Å and 1 Si at 2.18 Å, where N had 1 C at 1.20 Å and 1 Si at 1.69 Å, and lies 0.7 Å off the site, and one C atom has moved 0.8 Å off its site. Stiff modes rule the phonons' mean energy, and far softer ones the atoms' motion, so that Huang–Rhys factor can't be trusted. The electron is taken from its band's edge, though by this method it first traps itself in this crystal, by 1.38 eV, which would lower the zero-phonon line by as much. In our tests of an earlier version of this method in GaN, emission peaks were 0.15 to 0.9 eV too low, or 4 to 26% of its gap.", "No growth is in equilibrium with so unstable a crystal. ", "The supercell's shape and volume were held, and the strain around this Cl reaches its images, so the formation energies may be too high or too low.", "The level (+2/0) lies inside r²SCAN's own valence band, and would leave the gap if it moved with that edge to HSE06's. HSE06 often makes so wide a gap too narrow, by a few tenths of an eV or, in the widest, by over 2 eV, so levels may lie further from one edge or both than is given, and one just inside the true gap may be missed. The edges' error also passes into the formation energies of charged states, and of those with a shallow or localised carrier.", "The chemical potentials rest on energies at 0 K in r²SCAN, by our DFT code, of the elements, the host and any competing phases, each relaxed within its symmetry and searched for lower magnetic states in small cells. Those phases were picked from lists of known and predicted crystals by earlier calculations and learned potentials' estimates, so one may have been missed. Unmeasured cells that seem to be only the host with a little of the guest weren't counted."], "on HSE06": ["Our DFT code then relaxed the perfect cell and three of the defect's structures in HSE06, on the same lattice. The perfect cell's atoms moved by up to 0.01 Å, which gained 0.07 eV, and the defect's structures were given the same moves beforehand. The valence-band top and the gap of 5.78 eV are HSE06's by our DFT code for the crystal's own cell, whose atoms were relaxed likewise, but on a k-mesh and with its symmetry kept. That widened the gap by 0.01 eV.", "At each structure's end our DFT code searched for a lower electronic state, with the net spin free. The atoms were held in that search, so it can miss a state that is lower only once they have moved. For the states that count it found none more than 0.03 eV lower.", "With r²SCAN, VASP also relaxed the states that are stable or nearly so in a larger supercell, of 168 atoms whose images lie 13.9 Å apart, and corrected them likewise. That changed their energies by +0.07 eV at +2, +0.01 eV at +1 and 0.00 eV at 0. HSE06 wasn't run in that cell, and its energies at those charges are given the same changes. Any other charge takes the change of the nearest one that was repeated.", "As the Fermi level rises through the gap, the defect's charge goes from +2 to 0. (+2/0) lies 0.44 eV above the valence-band top and 5.34 eV below the conduction-band bottom. It takes more than one electron at once (negative U), and there the charge +1 lies 0.37 eV higher. No negative state was found to be stable in the gap.", "Counting from the valence-band top, the study from r²SCAN's energies, in HSE06's gap of 5.77 eV on r²SCAN's structure, has (+2/0) at 0.46 eV.", "At a charge of +2, it has 1 C at 1.57 Å, where N had 1 C at 1.20 Å and 1 Si at 1.69 Å (of which 1 Si is now 3.27 Å away), and lies 1.7 Å off the site, and one C atom has moved 0.8 Å away from the defect's site. At a charge of 0, it has 1 Si at 2.04 Å, where N had 1 C at 1.20 Å and 1 Si at 1.69 Å (of which 1 C is now 2.73 Å away), and lies 0.7 Å off the site, and one C atom has moved 1.5 Å away from the defect's site.", "The defect's own relaxation in HSE06 gained 0.04 eV at +2, 0.03 eV at +1 and 0.02 eV at 0.", "The following capture's numbers are only for information, and aren't settled, since one of its two states isn't counted as stable. At a charge of +2 the defect can capture an electron from the conduction-band bottom, which frees 4.97 eV. Of that relaxation, 0.24 eV is the correction for the cell's size, mostly for the ions' polarisation beyond it. The motion and its forces are only those within the cell. By the forces that set off that motion, the phonons' mean energy is 75 meV, and so the Huang–Rhys factor is 40. That makes the band 1.12 eV wide at half its height in the cold, and 1.18 eV at 300 K. The two states' parabolas cross 0.31 eV up, which is the classical barrier to capture without light. Any error in HSE06's gap passes into these energies. This capture is at the level (+2/+1), 0.81 eV above the valence-band top and 4.97 eV below the conduction-band bottom. That isn't among the levels above, since the state at a charge of +1 misses being stable by 0.37 eV where it comes nearest. In that state, with one unpaired electron and 75% of the atoms' spin on one C and one Cl, it has 1 C at 1.96 Å and 1 Si at 2.20 Å, where N had 1 C at 1.20 Å and 1 Si at 1.69 Å, and lies 0.7 Å off the site, and one C atom has moved 0.7 Å off its site.", "HSE06 often makes so wide a gap too narrow, by a few tenths of an eV or, in the widest, by over 2 eV, so levels may lie further from one edge or both than is given, and one just inside the true gap may be missed."], "on DD-RSH-CAM": ["Our DFT code then relaxed the perfect cell and three of the defect's structures in DD-RSH-CAM, on the same lattice. The perfect cell's atoms moved by up to 0.05 Å, which gained 0.36 eV, and the defect's structures were given the same moves beforehand. The valence-band top and the gap of 7.46 eV are DD-RSH-CAM's by our DFT code for the crystal's own cell, whose atoms were relaxed likewise, but on a k-mesh and with its symmetry kept. That widened the gap by 0.04 eV. DD-RSH-CAM's share of exact exchange falls from 100% at short range to 30% at long range, which is the inverse of the crystal's electronic permittivity, and is half way between at 0.4 Å.", "At each structure's end our DFT code searched for a lower electronic state, with the net spin free. The atoms were held in that search, so it can miss a state that is lower only once they have moved. For the states that count it found none more than 0.03 eV lower.", "With r²SCAN, VASP also relaxed the states that are stable or nearly so in a larger supercell, of 168 atoms whose images lie 13.9 Å apart, and corrected them likewise. That changed their energies by +0.07 eV at +2, +0.01 eV at +1 and 0.00 eV at 0. DD-RSH-CAM wasn't run in that cell, and its energies at those charges are given the same changes. Any other charge takes the change of the nearest one that was repeated.", "As the Fermi level rises through the gap, the defect's charge goes from +2 to 0. (+2/0) lies 1.29 eV above the valence-band top and 6.17 eV below the conduction-band bottom. It takes more than one electron at once (negative U), and there the charge +1 lies 0.39 eV higher. No negative state was found to be stable in the gap.", "Counting from the valence-band top, the study from r²SCAN's energies, in HSE06's gap of 5.8 eV, has (+2/0) at 0.46 eV. That puts (+2/0) 5.31 eV below HSE06's conduction-band bottom.", "At a charge of +2, it has 1 C at 1.56 Å, where N had 1 C at 1.19 Å and 1 Si at 1.69 Å (of which 1 Si is now 3.24 Å away), and lies 1.6 Å off the site, and one C atom has moved 0.8 Å away from the defect's site. At a charge of 0, it has 1 Si at 2.02 Å, where N had 1 C at 1.19 Å and 1 Si at 1.69 Å (of which 1 C is now 2.70 Å away), and lies 0.6 Å off the site, and one C atom has moved 1.5 Å away from the defect's site.", "The defect's own relaxation in DD-RSH-CAM gained 0.13 eV at +2, 0.12 eV at +1 and 0.15 eV at 0.", "The following capture's numbers are only for information, and aren't settled, since one of its two states isn't counted as stable. At a charge of +2 the defect can capture an electron from the conduction-band bottom, which frees 5.78 eV. Of that relaxation, 0.26 eV is the correction for the cell's size, mostly for the ions' polarisation beyond it. The motion and its forces are only those within the cell. By the forces that set off that motion, the phonons' mean energy is 84 meV, and so the Huang–Rhys factor is 38. That makes the band 1.22 eV wide at half its height in the cold, and 1.27 eV at 300 K. The two states' parabolas cross 0.53 eV up, which is the classical barrier to capture without light. Any error in DD-RSH-CAM's gap passes into these energies. This capture is at the level (+2/+1), 1.67 eV above the valence-band top and 5.78 eV below the conduction-band bottom. That isn't among the levels above, since the state at a charge of +1 misses being stable by 0.39 eV where it comes nearest. In that state, with one unpaired electron and 78% of the atoms' spin on one C and one Cl, it has 1 C at 1.94 Å and 1 Si at 2.22 Å, where N had 1 C at 1.19 Å and 1 Si at 1.69 Å, and lies 0.6 Å off the site, and one C atom has moved 0.7 Å away from the defect's site."]}, "run_times": ["HSE06 single point, with a search for lower states, in our DFT code, 2 runs (84 atoms): 262 to 382 s each on 8 vCPUs (AMD EPYC).", "HSE06 relaxation, with a search for lower states, in our DFT code, 4 runs (84 atoms): 236 to 1,308 s each on 8 vCPUs (AMD EPYC, Intel Xeon).", "HSE06 band edges of the host in our DFT code (14 atoms): 15 s on 16 vCPUs (AMD EPYC).", "HSE06 relaxation of the host's own cell in our DFT code (14 atoms): 46 s on 8 vCPUs (Intel Xeon).", "HSE06 band edges of the host in our DFT code (14 atoms): 40 s on 8 vCPUs (AMD EPYC).", "DD-RSH-CAM single point, with a search for lower states, in our DFT code, 2 runs (84 atoms): 283 to 836 s each on 8 vCPUs (AMD EPYC, Intel Xeon).", "DD-RSH-CAM relaxation, with a search for lower states, in our DFT code, 4 runs (84 atoms): 471 to 2,502 s each on 8 vCPUs (AMD EPYC, Intel Xeon).", "DD-RSH-CAM band edges of the host in our DFT code (14 atoms): 22 s on 16 vCPUs (AMD EPYC).", "DD-RSH-CAM relaxation of the host's own cell in our DFT code (14 atoms): 86 s on 8 vCPUs (AMD EPYC).", "DD-RSH-CAM band edges of the host in our DFT code (14 atoms): 120 s on 8 vCPUs (Intel Xeon).", "HSE06 single point of a reference in our DFT code, 2 runs (2 atoms): 6 to 8 s each on 8 vCPUs (AMD EPYC).", "r²SCAN single point, with a search for lower states, in our DFT code, 3 runs (84 atoms): 35 to 53 s each on 8 vCPUs (AMD EPYC).", "r²SCAN single point of a reference in our DFT code, 2 runs (2 atoms): 3 to 5 s each on 8 vCPUs (AMD EPYC)."]}